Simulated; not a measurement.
{"formula": "Ni4Cu2Zn3", "space_group": "C2/m", "property": "Bader charges", "method": {"name": "r²SCAN, with Bader's analysis of the density", "program": "our DFT code", "known_error": "In our tests on over 100 crystals, our DFT code's and VASP's mean charges of an element differed by 0.01 e in the median, and by about 0.3 e at most, in perchlorates, where our DFT code's match a calculation with all the electrons."}, "notes": ["Sites are numbered by element in the order of the structure's list, and are given only where an element's atoms differ by 0.05 e or more.", "A Bader charge is not an oxidation state: in a salt it's usually smaller, and in an alloy it also counts how the atoms share the space.", "Our own script averages the atoms' charges, and gives any maximum of the density on a bond between two like atoms of a non-metal or metalloid to those atoms.", "Electrons between the atoms, as in an electride, count as an atom's unless the density has a maximum there."], "values": {"mean_charges_e": {"Ni": -0.16, "Cu": -0.04, "Zn": 0.24}, "charges_of_unlike_sites_e": {"Ni1": -0.19, "Ni2": -0.13}, "mean_basin_volumes_Å3": {"Ni": 11.7, "Cu": 11.4, "Zn": 11.1}}, "structure": {"cell": {"a": 7.906, "b": 3.632, "c": 7.525, "beta": 107.71}, "sites": [["Ni", "4i", 0.0009, 0, 0.3328], ["Ni", "4i", 0.3341, 0, 0.1098], ["Cu", "4i", 0.3317, 0, 0.7791], ["Zn", "2a", 0, 0, 0], ["Zn", "4i", 0.3349, 0, 0.4379]], "relaxed_in": "r²SCAN", "starting_structure": "a calculated one from the Alexandria database"}, "ground_state": {"method": "r²SCAN", "program": "our DFT code", "energy_above_hull_meV_per_atom": 64, "magnetic_order": "none"}, "run_times": {"this_property": ["Our DFT code, r²SCAN single point with Bader charges (9 atoms, 960 k-points): 24 s on 16 vCPUs (AMD EPYC)."]}}